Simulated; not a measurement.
{"formula": "Sr11Ru10O33", "space_group": "P-1", "property": "electric field gradients and quadrupole couplings", "method": {"name": "r²SCAN", "program": "dft", "known_error": "In our tests on 74 crystals, none a known magnet or with a U, 83 quadrupole couplings lay typically 10% from the measured ones, but small ones can be far off, and in four salts with nearly degenerate d orbitals Fe's Mössbauer splittings were mostly 1.6 to 3 times too large."}, "notes": ["The gradients are for atoms at rest. Vzz is the tensor's principal value of largest size. A coupling is the size of eQVzz/h, for the isotope's tabulated quadrupole moment Q (Stone, IAEA, INDC(NDS)-0833, 2021). A site's number counts its element's sites in the structure's order.", "The gradients are those of the magnetic state, whose order, uneven filling of the orbitals or slight distortion can give a site a gradient or an asymmetry that the structure's symmetry forbids. Where it makes a site's atoms differ, the largest is given. An NQR line leaves out the hyperfine field of that order, which would split it.", "The remaining notes are on the crystal's structure and ground state.", "r²SCAN can choose the wrong magnetic order, or give one to a crystal that really has none."], "caution": "Some of these results are doubtful; see the notes after them.", "values": {"sites": {"Sr1": {"Vzz_1e21_V_per_m2": 4.08, "asymmetry": 0.55, "isotope": "87Sr", "quadrupole_coupling_size_MHz": 30.1, "highest_NQR_line_MHz": 4.89}, "Sr2": {"Vzz_1e21_V_per_m2": 3.4, "asymmetry": 0.83, "isotope": "87Sr", "quadrupole_coupling_size_MHz": 25.1, "highest_NQR_line_MHz": 3.94}, "Sr3": {"Vzz_1e21_V_per_m2": 2.94, "asymmetry": 0.77, "isotope": "87Sr", "quadrupole_coupling_size_MHz": 21.7, "highest_NQR_line_MHz": 3.43}, "Sr4": {"Vzz_1e21_V_per_m2": -3.76, "asymmetry": 0.82, "isotope": "87Sr", "quadrupole_coupling_size_MHz": 27.7, "highest_NQR_line_MHz": 4.35}, "Sr5": {"Vzz_1e21_V_per_m2": -2.65, "asymmetry": 0.76, "isotope": "87Sr", "quadrupole_coupling_size_MHz": 19.6, "highest_NQR_line_MHz": 3.1}, "Sr6": {"Vzz_1e21_V_per_m2": 3.89, "asymmetry": 0.58, "isotope": "87Sr", "quadrupole_coupling_size_MHz": 28.7, "highest_NQR_line_MHz": 4.65}, "Ru1": {"Vzz_1e21_V_per_m2": -1.72, "asymmetry": 0.87, "isotope": "101Ru", "quadrupole_coupling_size_MHz": 19.1, "highest_NQR_line_MHz": 5.17}, "Ru2": {"Vzz_1e21_V_per_m2": 4.23, "asymmetry": 0.69, "isotope": "101Ru", "quadrupole_coupling_size_MHz": 47.0, "highest_NQR_line_MHz": 13.1}, "Ru3": {"Vzz_1e21_V_per_m2": -3.17, "asymmetry": 0.42, "isotope": "101Ru", "quadrupole_coupling_size_MHz": 35.2, "highest_NQR_line_MHz": 10.2}, "Ru4": {"Vzz_1e21_V_per_m2": -5.73, "asymmetry": 0.67, "isotope": "101Ru", "quadrupole_coupling_size_MHz": 63.7, "highest_NQR_line_MHz": 17.8}, "Ru5": {"Vzz_1e21_V_per_m2": -2.25, "asymmetry": 0.67, "isotope": "101Ru", "quadrupole_coupling_size_MHz": 25.1, "highest_NQR_line_MHz": 7.01}, "O1": {"Vzz_1e21_V_per_m2": 10.6, "asymmetry": 0.11, "Vzz_axis": "towards a neighbouring Ru", "isotope": "17O", "quadrupole_coupling_size_MHz": 6.56, "highest_NQR_line_MHz": 1.96}, "O2": {"Vzz_1e21_V_per_m2": 11.1, "asymmetry": 0.18, "Vzz_axis": "towards a neighbouring Ru", "isotope": "17O", "quadrupole_coupling_size_MHz": 6.9, "highest_NQR_line_MHz": 2.06}, "O3": {"Vzz_1e21_V_per_m2": 10.9, "asymmetry": 0.25, "Vzz_axis": "towards a neighbouring Ru", "isotope": "17O", "quadrupole_coupling_size_MHz": 6.73, "highest_NQR_line_MHz": 2.0}, "O4": {"Vzz_1e21_V_per_m2": 9.42, "asymmetry": 0.18, "Vzz_axis": "towards a neighbouring Ru", "isotope": "17O", "quadrupole_coupling_size_MHz": 5.83, "highest_NQR_line_MHz": 1.74}, "O5": {"Vzz_1e21_V_per_m2": 8.92, "asymmetry": 0.15, "Vzz_axis": "towards a neighbouring Ru", "isotope": "17O", "quadrupole_coupling_size_MHz": 5.52, "highest_NQR_line_MHz": 1.65}, "O6": {"Vzz_1e21_V_per_m2": 8.59, "asymmetry": 0.27, "Vzz_axis": "towards a neighbouring Ru", "isotope": "17O", "quadrupole_coupling_size_MHz": 5.32, "highest_NQR_line_MHz": 1.57}, "O7": {"Vzz_1e21_V_per_m2": 11.3, "asymmetry": 0.04, "Vzz_axis": "towards a neighbouring Ru", "isotope": "17O", "quadrupole_coupling_size_MHz": 6.97, "highest_NQR_line_MHz": 2.09}, "O8": {"Vzz_1e21_V_per_m2": 10.7, "asymmetry": 0.13, "Vzz_axis": "towards a neighbouring Ru", "isotope": "17O", "quadrupole_coupling_size_MHz": 6.63, "highest_NQR_line_MHz": 1.98}, "O9": {"Vzz_1e21_V_per_m2": 10.4, "asymmetry": 0.06, "Vzz_axis": "towards a neighbouring Ru", "isotope": "17O", "quadrupole_coupling_size_MHz": 6.46, "highest_NQR_line_MHz": 1.94}, "O10": {"Vzz_1e21_V_per_m2": 8.89, "asymmetry": 0.18, "Vzz_axis": "towards a neighbouring Ru", "isotope": "17O", "quadrupole_coupling_size_MHz": 5.5, "highest_NQR_line_MHz": 1.64}, "O11": {"Vzz_1e21_V_per_m2": 9.43, "asymmetry": 0.02, "Vzz_axis": "towards a neighbouring Ru", "isotope": "17O", "quadrupole_coupling_size_MHz": 5.84, "highest_NQR_line_MHz": 1.75}, "O12": {"Vzz_1e21_V_per_m2": 10.7, "asymmetry": 0.15, "Vzz_axis": "towards a neighbouring Ru", "isotope": "17O", "quadrupole_coupling_size_MHz": 6.61, "highest_NQR_line_MHz": 1.98}, "O13": {"Vzz_1e21_V_per_m2": 7.86, "asymmetry": 0.19, "Vzz_axis": "towards a neighbouring Ru", "isotope": "17O", "quadrupole_coupling_size_MHz": 4.86, "highest_NQR_line_MHz": 1.45}, "O14": {"Vzz_1e21_V_per_m2": 10.0, "asymmetry": 0.09, "Vzz_axis": "towards a neighbouring Ru", "isotope": "17O", "quadrupole_coupling_size_MHz": 6.21, "highest_NQR_line_MHz": 1.86}, "O15": {"Vzz_1e21_V_per_m2": 7.73, "asymmetry": 0.04, "Vzz_axis": "towards a neighbouring Ru", "isotope": "17O", "quadrupole_coupling_size_MHz": 4.78, "highest_NQR_line_MHz": 1.43}, "O16": {"Vzz_1e21_V_per_m2": 6.53, "asymmetry": 0.09, "Vzz_axis": "towards a neighbouring Ru", "isotope": "17O", "quadrupole_coupling_size_MHz": 4.04, "highest_NQR_line_MHz": 1.21}, "O17": {"Vzz_1e21_V_per_m2": 10.6, "asymmetry": 0.14, "Vzz_axis": "towards a neighbouring Ru", "isotope": "17O", "quadrupole_coupling_size_MHz": 6.55, "highest_NQR_line_MHz": 1.96}, "O18": {"Vzz_1e21_V_per_m2": 10.8, "asymmetry": 0.18, "Vzz_axis": "towards a neighbouring Ru", "isotope": "17O", "quadrupole_coupling_size_MHz": 6.66, "highest_NQR_line_MHz": 1.98}}}, "structure": {"cell": {"a": 8.827, "b": 8.795, "c": 9.647, "alpha": 100.49, "beta": 90.21, "gamma": 113.8}, "sites": [["Sr", "1a", 0, 0, 0], ["Sr", "2i", 0.111, 0.746, 0.4557], ["Sr", "2i", 0.1875, 0.4594, 0.9074], ["Sr", "2i", 0.2883, 0.1766, 0.3775], ["Sr", "2i", 0.3679, 0.9083, 0.8022], ["Sr", "2i", 0.46, 0.6596, 0.2793], ["Ru", "2i", 0.0496, 0.3651, 0.2276], ["Ru", "2i", 0.1359, 0.0894, 0.6868], ["Ru", "2i", 0.2306, 0.8206, 0.1342], ["Ru", "2i", 0.3124, 0.5405, 0.5892], ["Ru", "2i", 0.4055, 0.2711, 0.0471], ["O", "1b", 0, 0, 0.5], ["O", "1e", 0.5, 0.5, 0], ["O", "1h", 0.5, 0.5, 0.5], ["O", "2i", 0.058, 0.8703, 0.7465], ["O", "2i", 0.0563, 0.8713, 0.2254], ["O", "2i", 0.0675, 0.6931, 0.9602], ["O", "2i", 0.1387, 0.5892, 0.6896], ["O", "2i", 0.1587, 0.6062, 0.2122], ["O", "2i", 0.1601, 0.4163, 0.4219], ["O", "2i", 0.2324, 0.3181, 0.6492], ["O", "2i", 0.2314, 0.3189, 0.1463], ["O", "2i", 0.264, 0.1942, 0.8688], ["O", "2i", 0.3071, 0.0472, 0.6016], ["O", "2i", 0.3063, 0.0305, 0.0621], ["O", "2i", 0.3682, 0.9273, 0.2998], ["O", "2i", 0.3882, 0.7442, 0.531], ["O", "2i", 0.4065, 0.7621, 0.0434], ["O", "2i", 0.4613, 0.659, 0.7689]], "relaxed_in": "r²SCAN", "starting_structure": "a calculated one from the Materials Project"}, "ground_state": {"method": "r²SCAN", "program": "dft", "energy_above_hull_meV_per_atom": 18, "magnetic_order": "antiferromagnetic"}, "notes_on_the_results": {"notes": ["By Löwdin's projections, O2's p orbital along the axis of Vzz holds 1.47 electrons, and the two across it 1.74 each on average; O3's p orbital along the axis of Vzz holds 1.48 electrons, and the two across it 1.73 each on average; O7's p orbital along the axis of Vzz holds 1.47 electrons, and the two across it 1.74 each on average. These counts move charge from anions to cations, so they compare only between sites with like neighbours, and to about 0.03 electron. In our tests such counts followed large changes of a gradient, but not always those of about 10%.", "Where the asymmetry is near 1, Vzz's sign and axis say little.", "The remaining notes are on the crystal's structure and ground state.", "Without a U, the gap in r²SCAN of a compound with moments on an open d shell can be several times too narrow.", "The ground state leaves out spin–orbit coupling, which is strong on Ru, and can change or remove the moments, and with them the order and any gap."]}, "run_times": {"this_property": ["r²SCAN single point with electric field gradients (108 atoms, 96 k-points, spin-polarised): 20 min on 32 vCPUs (AMD EPYC).", "r²SCAN single point (108 atoms, 96 k-points, spin-polarised): 24 min on 32 vCPUs (AMD EPYC).", "Together these used 24 vCPU-hours."]}}